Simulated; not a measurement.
{"formula": "MoMnB2", "space_group": "Amm2", "property": "magnetic moments under pressure", "method": {"name": "r²SCAN, from cells of slightly less and more volume with the shape and atoms relaxed, at 0 K", "program": "dft", "known_error": "In our tests of r²SCAN on three strongly magnetic metals, the net moment's fall with pressure was within 12% of the measured one in two of them, but three times too small in YFe₂, and in 29 crystals whose d ln m/d ln V was 1 or more, another meta-GGA found no magnetic order in half, and typically differed by a factor of two in the rest."}, "notes": ["The remaining notes are on the crystal's structure and ground state.", "r²SCAN can give a metal moments that are too large, or that the real one lacks, and can choose the wrong order."], "structure": {"cell": {"a": 3.019, "b": 3.123, "c": 8.115}, "sites": [["Mo", "2a", 0, 0, 0], ["Mn", "2b", 0.5, 0, 0.2873], ["B", "2a", 0, 0, 0.7113], ["B", "2b", 0.5, 0, 0.5855]], "relaxed_in": "r²SCAN", "starting_structure": "a calculated one, made by putting other elements into a structure from the Materials Project or the Crystallography Open Database and relaxing it with the learned potential PET-OMat"}, "values": {"log_moment_slope_with_log_volume": 1.45, "hydrostatic_bulk_modulus_GPa": 254}, "ground_state": {"method": "r²SCAN", "program": "dft", "energy_above_hull_meV_per_atom": 8, "magnetic_order": "antiferromagnetic"}, "notes_on_the_results": {"notes": ["With 2% less and more volume (steps of 0.02 in ln V), and the shape and atoms relaxed, in the same magnetic order, the pressure changes by +5.31 and −4.86 GPa, which is a bulk modulus of 254 GPa. Each 1% of volume changes a by 0.33%, b by 0.36% and c by 0.31%.", "The integral of the spin density's size, which is 0.81 μB per atom, changes by −2.94% when squeezed and by +2.86% when stretched, so d ln m/d ln V is 1.45."]}, "run_times": {"this_property": ["r²SCAN relaxation in a fixed cell, 6 runs (8 atoms, 1,152 k-points, spin-polarised): from 23 s (3 steps) to 29 s (4 steps) on 16 vCPUs, summing to 2.6 min."]}}